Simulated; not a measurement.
{"formula": "UNp2O6", "space_group": "Immm", "property": "Bader charges", "method": {"name": "r²SCAN+U (U = 1 eV on uranium and 1 eV on Np), with Bader's analysis of the density", "program": "our DFT code", "known_error": "In our tests on over 100 crystals, our DFT code's and VASP's mean charges of an element differed by 0.01 e in the median, and by about 0.3 e at most, in perchlorates, where our DFT code's match a calculation with all the electrons."}, "notes": ["A Bader charge is not an oxidation state: in a salt it's usually smaller, and in an alloy it also counts how the atoms share the space.", "Our own script averages the atoms' charges, and gives any maximum of the density on a bond between two like atoms of a non-metal or metalloid to those atoms.", "The values leave out spin–orbit coupling.", "The remaining notes are on the crystal's structure and ground state.", "The ground state's moments on uranium and neptunium are the spins alone, without the orbital moments that spin–orbit coupling brings. The real moments on uranium and neptunium, and their order, may be quite different, or they may vanish.", "In our tests on UO₂, CeO₂ and CeF₃, the gap in r²SCAN+U was about 1 to 3 eV too narrow (against the measured gaps in Chen and Kaltsoyannis, J. Phys. Chem. C 126, 11426, 2022; Lukens et al., Chemical Science, 2023; and Itoh et al., Journal of Luminescence, 2009).", "r²SCAN+U can choose the wrong magnetic order, or give one to a crystal that really has none."], "caution": "The crystal's structure or ground state is in some doubt; see the notes after the results.", "structure": {"cell": {"a": 3.86, "b": 5.448, "c": 11.562}, "sites": [["U", "2a", 0, 0, 0], ["Np", "4i", 0, 0, 0.3331], ["O", "4h", 0, 0.2492, 0.5], ["O", "8l", 0, 0.2503, 0.1672]], "relaxed_in": "r²SCAN+U (U = 1 eV on uranium and 1 eV on Np)", "starting_structure": "a calculated one from the Alexandria database"}, "values": {"mean_charges_e": {"U": 2.65, "Np": 2.56, "O": -1.29}, "mean_basin_volumes_Å3": {"U": 16.0, "Np": 15.6, "O": 12.4}}, "ground_state": {"method": "r²SCAN+U", "program": "our DFT code", "energy_above_hull_meV_per_atom": 3, "magnetic_order": "ferromagnetic"}, "notes_on_the_results": {"notes": ["The remaining notes are on the crystal's structure and ground state.", "An order of the f orbitals strains the crystal by up to 0.7% and shifts atoms by up to 0.05 Å, which is averaged out in the structure that is given."]}, "run_times": {"this_property": ["Our DFT code, r²SCAN+U single point with Bader charges (9 atoms, 360 k-points, spin-polarised): 74 s on 16 vCPUs (Intel Xeon)."]}}